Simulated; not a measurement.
{"material": "amorphous SiO₂/largely crystalline HfO₂ with an oxide layer of 75% Dy and 25% Ta", "family": "dipole layers between amorphous silica and largely crystalline hafnia", "design": {"dopant": "Dy", "codopant": "Ta", "share": 25}, "added_cations_1e14_per_cm2": {"Dy": 5.44, "Ta": 1.81}, "method": "Learned potentials made this structure. NEP89 quenched the two films, and PET-MAD relaxed them, and then, with every mass set to 25 u, melted the middle of the stack at 5000 K, held it at 3200 K for 4.5 ps, cooled it to 1400 K in 9 ps and then to 100 K, and relaxed it. r²SCAN in our DFT code at 500 eV (PAW, Γ point, dipole correction) then relaxed it for up to 12 steps, towards 0.12 eV/Å. Atoms tagged 0 stayed where the potentials put them, and those tagged 2 moved as one body. The undoped stacks' and crystalline oxides' values were calculated beforehand in our DFT code, with the same PAW files. A threshold shift is the vacuum step of a blank, which is the same stack with a layer of HfO₂, less this stack's. The learned potential is poor for open 4f shells, so it melted Y in place of Dy, and only the DFT relaxation tells the two apart. There Dy is trivalent, with its 4f electrons held in the core, so their levels are left out of the gap.", "check_against_measurements": "This method missed its check: for six elements, differences between mean shifts were 0.32 V off, where 0.25 was allowed and predicting no change gives 0.44. That supports a large change's direction, and not its size. The other quantities are unchecked. Measured with Dy alone, in other stacks: about −0.25 V from a 1 nm cap, of which an unknown share reached the interface (Van Elshocht et al., Journal of Vacuum Science and Technology B 27, 209, 2009).", "limits": "There is no silicon channel, gate metal or fixed charge, and the layer was put at the interface by hand. The potentials have no explicit long-range electrostatics. PET-MAD's energies favour large dipoles more than r²SCAN's do, so it probably exaggerates differences between layers. The slab's free faces can set its gap. The melt's height is fixed by an assumed volume for each oxide, which the added thickness mostly repeats.", "note": "This is one small glass. Its step scatters from glass to glass by 0.6 to 1.2 V, depending on the layer, so only the mean of many is a prediction. A state's shares are as our DFT code divides it among the atoms, and another division would give other shares.", "caution": "Some of these results are doubtful; see the notes after them.", "zero_of_the_shifts": "The blank only adds HfO₂ to HfO₂, which should shift nothing, yet its vacuum step lies 0.26 ± 0.05 V from that of the stack with no layer, for an unknown cause. So the zero of these shifts is unsure by about that much, and those from the blank were mostly more negative than the measured ones.", "threshold_shift_of_all_cells_V": {"mean": -0.302, "standard_error": 0.072, "cells": 127, "mean_from_the_stack_with_no_layer": -0.039}, "r2SCAN": {"vacuum_step_hafnia_less_silica_eV": -1.791, "slab_gap_eV": 4.207, "highest_filled_state_shares": {"Si": 0.03, "O": 0.94, "Hf": 0.0, "Ta": 0.0, "Dy": 0.03}, "lowest_empty_state_shares": {"Si": 0.01, "O": 0.36, "Hf": 0.11, "Ta": 0.51, "Dy": 0.02}, "threshold_shift_V": -0.351, "largest_force_left_eV_per_angstrom": 0.12, "dopants": {"Dy": {"effective_coordination_number": 5.11, "oxygen_bond_angstrom": 2.242, "share_of_its_oxygens_on_Si": 0.32, "share_of_its_oxygens_on_Hf": 0.6}, "Ta": {"effective_coordination_number": 4.28, "oxygen_bond_angstrom": 1.883, "share_of_its_oxygens_on_Si": 0.22, "share_of_its_oxygens_on_Hf": 0.56}}, "Si_O_Si_bridges": 43, "oxygens_on_one_Si": 10, "O_O_bonds": 0}, "structure_from_the_learned_potentials": {"cell_angstrom": [10.5, 10.5, 29.0], "elements": "Si Si O O O Si O Si Si O O Si O O Si O O O O O O Si O O Si Si Si Si O O O Si O O O O Si O Si O O O O O Si O O O Si O O Si O Si O O Si O O O Si O Si O O O O O Si O Si O Hf O Hf O O O O O O O O O Hf Hf Hf Hf O O O O O O O Hf Hf Hf O O O O O Hf Hf O O O O Hf O Hf O O O Hf O Hf Hf O Hf O O Hf O O O O Hf Hf Hf O Hf O O O O O Hf O Hf O O O O O Ta Dy O Dy Dy Ta O O O O O O Dy O O Dy O O Dy O", "tags": "1101001110111000010010110100001001100010000000110111110001011111001110111111111111212121212221121122212222212222121221221212122121211121211112221111111111111111111111", "positions_angstrom": [[2.31, 6.118, 14.057], [5.765, 7.558, 9.395], [6.332, 1.3, 5.07], [3.81, 3.597, 11.997], [5.314, 8.679, 8.277], [4.929, 1.329, 5.924], [3.016, 1.031, 12.198], [7.825, 4.149, 10.446], [9.472, 2.511, 12.287], [9.841, 3.925, 6.797], [7.324, 5.546, 11.105], [6.823, 1.639, 11.523], [1.383, 3.286, 11.303], [1.359, 10.039, 5.316], [8.41, 9.022, 7.264], [3.289, 8.158, 5.497], [5.456, 6.79, 6.293], [9.141, 3.805, 11.35], [3.045, 9.826, 7.51], [9.927, 9.384, 6.835], [4.538, 6.65, 9.891], [8.284, 3.799, 7.259], [1.859, 1.0, 9.869], [7.995, 1.828, 12.675], [10.483, 0.13, 5.962], [8.958, 8.525, 13.061], [7.74, 1.018, 5.844], [6.879, 6.454, 6.988], [4.402, 2.863, 6.004], [0.426, 1.409, 6.832], [10.184, 1.514, 11.194], [3.821, 6.833, 6.276], [3.861, 0.31, 5.233], [4.073, 2.302, 14.354], [7.333, 4.733, 13.7], [8.003, 7.577, 6.659], [0.567, 2.962, 7.223], [3.082, 6.84, 7.754], [0.848, 2.19, 10.24], [7.867, 2.301, 6.831], [8.279, 9.181, 8.856], [9.19, 0.723, 5.091], [6.716, 6.516, 8.607], [3.444, 5.372, 5.649], [4.472, 10.071, 8.283], [1.948, 3.514, 6.649], [5.52, 6.557, 15.893], [4.188, 10.472, 9.837], [2.856, 9.693, 5.879], [1.019, 6.103, 15.011], [6.7, 3.004, 10.696], [3.506, 5.809, 8.965], [6.495, 8.364, 10.573], [7.268, 6.022, 12.705], [8.104, 3.951, 8.85], [0.556, 2.949, 8.841], [3.469, 4.04, 6.599], [9.269, 8.544, 16.462], [7.447, 10.14, 6.626], [7.765, 9.2, 14.097], [4.077, 2.163, 12.755], [10.018, 2.785, 13.78], [2.484, 4.438, 11.499], [2.013, 5.525, 12.587], [3.98, 4.497, 8.104], [5.157, 0.792, 7.457], [2.512, 5.209, 10.073], [7.173, 0.414, 10.541], [2.861, 0.111, 10.79], [7.414, 4.981, 6.563], [7.73, 9.404, 10.37], [8.776, 9.12, 11.552], [7.6, 6.312, 19.834], [0.483, 7.518, 18.173], [7.65, 1.056, 19.79], [2.454, 5.19, 19.847], [5.878, 7.726, 20.247], [0.586, 4.956, 18.1], [2.399, 2.853, 16.51], [0.461, 2.399, 18.218], [9.415, 5.19, 20.03], [9.325, 10.412, 20.128], [2.371, 9.435, 23.922], [4.247, 7.846, 18.255], [2.369, 2.751, 22.396], [2.29, 3.633, 18.404], [5.868, 8.0, 22.402], [5.978, 8.9, 18.382], [4.119, 6.596, 21.916], [4.202, 2.694, 18.463], [9.37, 9.431, 23.926], [7.619, 9.118, 22.109], [2.368, 1.375, 23.868], [9.411, 7.696, 20.276], [6.227, 9.303, 16.306], [4.121, 0.085, 23.493], [9.425, 8.946, 18.65], [9.327, 3.747, 18.557], [2.37, 6.625, 23.871], [0.619, 9.118, 22.106], [0.622, 6.597, 21.915], [3.82, 0.16, 17.721], [0.619, 3.868, 22.103], [5.869, 2.752, 22.396], [7.62, 0.084, 23.494], [2.367, 4.183, 23.922], [7.618, 6.598, 21.915], [5.744, 5.199, 19.872], [4.118, 1.347, 21.912], [7.62, 5.335, 23.495], [0.622, 1.346, 21.91], [9.37, 2.75, 22.396], [9.351, 2.459, 20.239], [5.871, 4.179, 23.925], [3.969, 10.02, 14.653], [4.119, 5.335, 23.497], [7.621, 1.346, 21.911], [3.444, 1.035, 15.824], [0.62, 5.334, 23.494], [9.37, 6.622, 23.869], [0.587, 1.048, 19.792], [4.12, 3.869, 22.108], [2.35, 7.694, 20.216], [9.37, 8.001, 22.4], [2.401, 10.491, 19.992], [4.123, 9.121, 22.105], [9.37, 1.37, 23.864], [10.381, 8.904, 13.648], [2.371, 8.001, 22.399], [4.068, 1.126, 19.723], [0.62, 0.085, 23.492], [1.624, 0.536, 15.28], [4.096, 6.454, 19.764], [9.35, 3.963, 16.363], [5.869, 9.429, 23.93], [5.812, 10.451, 19.671], [9.37, 4.181, 23.923], [2.274, 2.485, 20.145], [6.028, 3.649, 18.576], [5.97, 2.434, 20.264], [0.679, 6.285, 19.81], [5.871, 1.369, 23.863], [7.62, 3.869, 22.106], [5.867, 6.62, 23.871], [3.942, 5.128, 17.764], [3.387, 5.048, 14.699], [8.039, 9.824, 15.916], [1.968, 9.504, 13.53], [3.009, 7.576, 14.072], [7.825, 3.146, 14.936], [2.335, 9.042, 18.384], [4.666, 4.999, 16.034], [5.981, 6.924, 12.985], [2.332, 9.262, 11.413], [8.619, 6.932, 13.058], [7.656, 2.422, 18.297], [0.474, 10.202, 18.224], [5.485, 1.458, 12.366], [5.228, 8.227, 14.446], [7.656, 4.97, 18.266], [5.956, 3.635, 16.351], [0.361, 2.217, 15.809], [8.677, 1.068, 15.696], [7.844, 10.211, 18.034], [10.095, 6.225, 16.43], [7.629, 7.693, 18.383]]}, "structure_after_r2SCAN": {"cell_angstrom": [10.5, 10.5, 29.0], "elements": "Si Si O O O Si O Si Si O O Si O O Si O O O O O O Si O O Si Si Si Si O O O Si O O O O Si O Si O O O O O Si O O O Si O O Si O Si O O Si O O O Si O Si O O O O O Si O Si O Hf O Hf O O O O O O O O O Hf Hf Hf Hf O O O O O O O Hf Hf Hf O O O O O Hf Hf O O O O Hf O Hf O O O Hf O Hf Hf O Hf O O Hf O O O O Hf Hf Hf O Hf O O O O O Hf O Hf O O O O O Ta Dy O Dy Dy Ta O O O O O O Dy O O Dy O O Dy O", "tags": "1101001110111000010010110100001001100010000000110111110001011111001110111111111111212121212221121122212222212222121221221212122121211121211112221111111111111111111111", "positions_angstrom": [[2.19, 5.968, 13.955], [5.734, 7.534, 9.384], [6.332, 1.3, 5.07], [3.752, 3.549, 11.924], [5.314, 8.679, 8.277], [4.929, 1.329, 5.924], [2.948, 0.978, 12.119], [7.788, 4.08, 10.415], [9.428, 2.389, 12.176], [9.841, 3.925, 6.797], [7.28, 5.462, 11.055], [6.756, 1.569, 11.442], [1.334, 3.182, 11.274], [1.359, 10.039, 5.316], [8.41, 9.022, 7.264], [3.289, 8.158, 5.497], [5.456, 6.79, 6.293], [9.096, 3.721, 11.317], [3.045, 9.826, 7.51], [9.927, 9.384, 6.835], [4.509, 6.624, 9.89], [8.284, 3.799, 7.259], [1.826, 0.927, 9.782], [7.942, 1.732, 12.584], [10.483, 0.13, 5.962], [8.904, 8.361, 12.958], [7.74, 1.018, 5.844], [6.879, 6.454, 6.988], [4.402, 2.863, 6.004], [0.426, 1.409, 6.832], [10.121, 1.412, 11.067], [3.821, 6.833, 6.276], [3.861, 0.31, 5.233], [4.042, 2.23, 14.271], [7.254, 4.577, 13.633], [8.003, 7.577, 6.659], [0.567, 2.962, 7.223], [3.082, 6.84, 7.754], [0.821, 2.108, 10.179], [7.867, 2.301, 6.831], [8.279, 9.181, 8.856], [9.19, 0.723, 5.091], [6.716, 6.516, 8.607], [3.444, 5.372, 5.649], [4.472, 10.071, 8.283], [1.948, 3.514, 6.649], [5.455, 6.261, 15.693], [4.196, 10.484, 9.831], [2.856, 9.693, 5.879], [0.887, 5.936, 14.878], [6.658, 2.932, 10.619], [3.48, 5.797, 8.953], [6.461, 8.317, 10.578], [7.205, 5.876, 12.651], [8.104, 3.951, 8.85], [0.556, 2.949, 8.841], [3.469, 4.04, 6.599], [9.141, 8.228, 16.21], [7.447, 10.14, 6.626], [7.652, 9.026, 13.896], [4.009, 2.104, 12.667], [10.0, 2.601, 13.654], [2.412, 4.364, 11.412], [1.892, 5.469, 12.458], [3.98, 4.497, 8.104], [5.157, 0.792, 7.457], [2.45, 5.158, 10.004], [7.133, 0.339, 10.5], [2.825, 0.058, 10.717], [7.414, 4.981, 6.563], [7.701, 9.337, 10.346], [8.787, 8.992, 11.468], [7.485, 5.946, 19.549], [0.351, 7.168, 17.903], [7.536, 0.691, 19.508], [2.36, 4.822, 19.558], [5.772, 7.343, 19.96], [0.474, 4.609, 17.851], [2.256, 2.61, 16.246], [0.357, 2.053, 17.962], [9.303, 4.817, 19.768], [9.22, 10.032, 19.872], [2.259, 9.016, 23.631], [4.137, 7.486, 17.974], [2.257, 2.332, 22.105], [2.176, 3.287, 18.14], [5.756, 7.581, 22.111], [5.86, 8.53, 18.117], [4.007, 6.177, 21.625], [4.087, 2.293, 18.126], [9.258, 9.012, 23.636], [7.506, 8.699, 21.818], [2.256, 0.956, 23.578], [9.298, 7.311, 19.995], [6.127, 9.025, 16.092], [4.009, -0.334, 23.203], [9.317, 8.59, 18.394], [9.208, 3.39, 18.305], [2.257, 6.206, 23.581], [0.507, 8.699, 21.815], [0.51, 6.178, 21.624], [3.706, -0.208, 17.466], [0.507, 3.449, 21.813], [5.757, 2.332, 22.106], [7.508, -0.335, 23.204], [2.255, 3.764, 23.632], [7.506, 6.179, 21.625], [5.632, 4.822, 19.627], [4.006, 0.928, 21.622], [7.508, 4.916, 23.204], [0.51, 0.927, 21.62], [9.257, 2.332, 22.105], [9.237, 2.07, 19.96], [5.758, 3.76, 23.634], [3.939, 9.898, 14.42], [4.007, 4.916, 23.206], [7.508, 0.928, 21.621], [3.381, 0.829, 15.652], [0.508, 4.915, 23.203], [9.258, 6.202, 23.578], [0.477, 0.67, 19.509], [4.008, 3.45, 21.817], [2.236, 7.316, 19.918], [9.257, 7.582, 22.109], [2.287, 10.103, 19.703], [4.01, 8.702, 21.814], [9.257, 0.952, 23.574], [10.314, 8.747, 13.569], [2.258, 7.582, 22.108], [3.953, 0.743, 19.424], [0.508, -0.334, 23.201], [1.583, 0.271, 15.112], [3.994, 6.078, 19.468], [9.238, 3.661, 16.151], [5.757, 9.01, 23.64], [5.697, 10.073, 19.398], [9.258, 3.762, 23.632], [2.18, 2.101, 19.86], [5.896, 3.299, 18.304], [5.836, 2.048, 19.973], [0.57, 5.919, 19.522], [5.758, 0.95, 23.573], [7.508, 3.45, 21.815], [5.754, 6.201, 23.58], [3.936, 4.763, 17.511], [3.236, 4.866, 14.539], [7.95, 9.563, 15.722], [1.904, 9.32, 13.388], [2.9, 7.423, 14.012], [7.729, 2.878, 14.759], [2.212, 8.671, 18.086], [4.622, 4.687, 15.755], [5.894, 6.745, 12.872], [2.316, 9.18, 11.289], [8.564, 6.769, 13.003], [7.536, 2.073, 18.031], [0.354, 9.851, 17.944], [5.425, 1.413, 12.29], [5.104, 8.025, 14.307], [7.536, 4.617, 18.011], [5.91, 3.309, 16.119], [0.25, 1.895, 15.605], [8.614, 0.798, 15.507], [7.746, 9.881, 17.8], [9.892, 5.906, 16.208], [7.525, 7.339, 18.101]]}, "notes_on_the_results": {"known_limit": "Where our DFT code holds a lanthanide's 4f shell in the core, it uses pslibrary's PAW files with an added f projector. That projector was set by agreement with VASP, so a repeat in VASP isn't wholly independent. "}, "run_times": ["melt and quench of 2 cells with the learned potential PET-MAD, 64 runs (166 atoms): 2,088 to 6,981 s each on 4 vCPUs (AMD EPYC, Intel Xeon).", "r²SCAN relaxation in our DFT code, 127 runs (166 atoms): 126 to 1,321 s each on 16 vCPUs (AMD EPYC, Intel Xeon).", "HSE06 single point in our DFT code, 4 runs (166 atoms): 553 to 970 s each on 16 vCPUs (AMD EPYC, Intel Xeon)."]}